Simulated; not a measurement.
{"formula": "CaYIrO6", "space_group": "P-31c", "property": "magnetic moments under pressure", "method": {"name": "r²SCAN, from cells of slightly less and more volume with the shape and atoms relaxed, at 0 K", "program": "dft", "known_error": "In our tests of r²SCAN on three strongly magnetic metals, the net moment's fall with pressure was within 12% of the measured one in two of them, but three times too small in YFe₂, and in 29 crystals whose d ln m/d ln V was 1 or more, another meta-GGA found no magnetic order in half, and typically differed by a factor of two in the rest."}, "notes": ["The values leave out spin–orbit coupling.", "The remaining notes are on the crystal's structure and ground state.", "Without a U, r²SCAN can turn an insulating oxide or halide with moments into a metal.", "The magnetic orders were compared without spin–orbit coupling, which is strong on Ir, and can change which is lowest.", "r²SCAN can give a metal moments that are too large, or that the real one lacks, and can choose the wrong order."], "caution": "The crystal's structure or ground state is in some doubt; see the notes after the results.", "structure": {"cell": {"a": 5.511, "c": 9.372}, "sites": [["Ca", "2b", 0, 0, 0], ["Y", "2c", "1/3", "2/3", 0.25], ["Ir", "2d", "2/3", "1/3", 0.25], ["O", "12i", 0.0471, 0.383, 0.636]], "relaxed_in": "r²SCAN", "starting_structure": "a calculated one from the Alexandria database"}, "values": {"log_moment_slope_with_log_volume": 0.02, "hydrostatic_bulk_modulus_GPa": 79.9}, "ground_state": {"method": "r²SCAN", "program": "dft", "energy_above_hull_meV_per_atom": 119, "magnetic_order": "ferromagnetic"}, "notes_on_the_results": {"notes": ["With 2% less and more volume (steps of 0.02 in ln V), and the shape and atoms relaxed, in the same magnetic order, the pressure changes by +1.67 and −1.53 GPa, which is a bulk modulus of 79.9 GPa. Each 1% of volume changes a by 0.08% and c by 0.84%.", "The integral of the spin density's size, which is 0.23 μB per atom, changes by −0.04% when squeezed and by +0.03% when stretched, so d ln m/d ln V is 0.02. The net moment doesn't change.", "The remaining notes are on the crystal's structure and ground state.", "The Ir ions lie on a symmetry axis and, by a rough count from the net moment, may have their d level partly filled. Uniform strains that split it led to no clearly lower state, but no run started from a Jahn–Teller distortion that alternates from ion to ion. So r²SCAN could have missed a gap that needs such a distortion, or an order of the orbitals or charges."]}, "run_times": {"this_property": ["r²SCAN relaxation in a fixed cell, 5 runs (18 atoms, 486 k-points, spin-polarised): from 30 s (1 step) to 61 s (4 steps) on 16 vCPUs, summing to 3.5 min."]}}